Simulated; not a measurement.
{"material": "amorphous Hf₇₀La₂₃Y₇ oxynitride with 43% N", "nominal_atomic_percent": {"Hf": 27.75, "La": 9.12, "N": 25.95, "O": 34.4, "Y": 2.77}, "how_its_cells_were_made": "The learned potential PET-MAD-S 1.6 cooled 6 melts of about 100 atoms (starting temperature 4400 to 4500 K) at 98 to 300 K/ps, with its pressure corrected to DFT's, to 45% of their starting temperature, and then to 300 K in a few ps. VASP, in r²SCAN+rVV10 without spin, then relaxed each glass's atoms and volume at 0 K. Springs kept the hot anions from pairing. So fast a quench leaves more disorder than a real glass has, and the composition may really crystallise or unmix.", "cell": "Number 5 of 6. One cell's values scatter about the glass's.", "atoms_in_the_cell": {"Hf": 28, "La": 9, "N": 26, "O": 35, "Y": 3}, "structure": {"method": "A learned potential's quench, last relaxed in r²SCAN+rVV10 by our DFT code.", "cubic_cell_side_angstrom": 11.339, "positions_angstrom": {"Hf": [[10.83, 7.17, 1.16], [3.45, 9.12, 4.7], [11.13, 5.28, 3.77], [8.31, 5.5, 0.46], [4.7, 1.37, 8.91], [3.62, 1.53, 4.93], [5.93, 7.02, 2.62], [1.56, 1.26, 9.88], [11.05, 0.21, 1.04], [7.19, 4.67, 8.93], [2.95, 2.48, 1.3], [3.1, 5.32, 4.55], [10.72, 6.02, 9.51], [8.52, 1.99, 0.44], [8.14, 5.33, 5.86], [6.42, 0.47, 2.47], [2.78, 6.46, 7.67], [4.77, 3.85, 6.98], [11.3, 3.99, 0.62], [6.41, 10.59, 10.25], [5.74, 7.1, 6.29], [3.15, 4.09, 9.77], [5.63, 3.03, 11.18], [0.96, 2.05, 3.57], [8.34, 7.82, 8.93], [1.53, 0.23, 6.93], [0.44, 9.56, 3.39], [5.05, 7.26, 10.15]], "La": [[8.23, 8.55, 4.43], [0.97, 8.94, 9.89], [0.61, 3.66, 6.82], [3.94, 9.75, 1.23], [9.13, 1.5, 4.32], [6.12, 3.74, 3.42], [6.4, 11.31, 6.05], [2.7, 6.28, 1.13], [9.81, 0.06, 8.39]], "N": [[7.55, 3.72, 10.89], [0.4, 1.54, 8.17], [10.76, 9.33, 1.51], [9.32, 7.23, 10.91], [7.75, 1.95, 2.28], [6.92, 6.44, 9.87], [3.38, 10.87, 5.83], [2.93, 4.36, 7.71], [4.2, 3.67, 4.99], [6.77, 6.44, 4.55], [9.95, 5.34, 1.78], [1.61, 1.84, 5.54], [6.32, 1.29, 10.3], [5.24, 3.62, 9.13], [11.28, 0.27, 3.2], [0.64, 6.32, 11.08], [8.07, 9.64, 9.64], [1.2, 5.36, 5.2], [1.44, 3.84, 2.16], [10.42, 2.23, 1.02], [2.79, 0.09, 8.66], [2.88, 1.53, 3.09], [3.72, 6.82, 5.78], [6.35, 5.17, 7.05], [3.53, 2.07, 10.46], [6.37, 10.4, 0.96]], "O": [[8.6, 0.63, 6.48], [5.41, 9.1, 5.96], [0.73, 5.97, 7.98], [2.4, 8.53, 0.17], [7.61, 10.84, 3.84], [6.71, 5.31, 1.7], [1.62, 0.99, 0.69], [9.81, 6.24, 5.03], [10.78, 3.31, 4.37], [1.54, 8.64, 5.05], [4.83, 9.26, 10.09], [10.33, 7.88, 8.49], [9.12, 0.08, 0.21], [5.06, 2.12, 1.61], [4.97, 1.84, 6.91], [2.46, 9.76, 3.01], [4.89, 7.4, 0.81], [1.29, 3.45, 10.38], [5.67, 10.98, 8.28], [7.93, 3.6, 4.98], [4.69, 7.44, 8.12], [4.9, 8.7, 3.25], [4.21, 5.81, 2.95], [0.77, 6.93, 2.73], [3.93, 4.29, 0.41], [0.06, 10.21, 7.22], [2.07, 8.35, 7.9], [10.36, 9.03, 4.73], [0.19, 11.07, 10.34], [7.75, 7.89, 2.21], [7.75, 7.74, 6.93], [3.33, 6.17, 9.86], [5.57, 1.2, 4.2], [9.91, 4.49, 10.45], [8.94, 5.15, 7.89]], "Y": [[4.01, 9.62, 7.86], [0.04, 7.94, 6.41], [8.54, 9.29, 0.68]]}}, "density": {"method": "The volume that VASP's r²SCAN+rVV10 gave after the learned potential's quench.", "known_error": "It was 4% from the measured density (root mean square) in 45 oxide glasses and dense films.", "g_per_cm3": 8.47}, "thermal_conductivity": {"method": "Calculated by the harmonic theory of Allen and Feldman, in r²SCAN+rVV10 without spin, by our plane-wave PAW DFT code. That relaxed the cell's atoms again at its volume, to 0.003 eV/Å, and found its force constants by perturbation theory, at 500 eV and Γ. They were interpolated to 4×4×4 wavevectors, with the long-ranged forces of the Born charges. A mode's diffusivity sums its couplings to the others by the heat flux, and we gave that sum's delta function a Gaussian's standard deviation of 0.98 meV, which is four spacings of the lower half of the modes. The modes have Bose–Einstein statistics, and the structure is frozen at every temperature. Anharmonicity, the long free paths of sound waves, any electrons' heat and a film's interfaces are left out.", "known_error": "It usually reads low, and it failed its check on films. For about 55 bulk oxide glasses at room temperature, it gave a median 0.8 of the measured value, and 0.65 to 1.1 for eight in ten. About a quarter of those were measured as diffusivities, which we multiplied by our own heat capacities. For 19 oxide and nitride films the median was 0.8 too, but that range was 0.5 to 1.6, and it predicted the changes between one laboratory's films no better than assuming none. In–Zn and In–Ga–Zn oxides read 0.45 to 0.75, and no oxide of Hf or Zr could be checked. Other temperatures are nearly unchecked, and the cold values can be much lower still, as Si₃N₄'s was at 100 K.", "cautions": ["Some of these results are doubtful; see the notes after them."], "at_300_k_w_per_m_k": 0.745, "along_x_y_and_z_at_300_k_w_per_m_k": [0.771, 0.674, 0.789], "by_temperature_w_per_m_k": {"100 K": 0.412, "150 K": 0.538, "200 K": 0.631, "250 K": 0.698, "300 K": 0.745, "400 K": 0.803, "500 K": 0.835, "600 K": 0.854}, "notes_on_the_results": {"cautions": ["In this cell, some interpolated modes away from Γ are imaginary, and are left out."]}}, "dielectric_response": {"method": "Perturbation theory in r²SCAN+rVV10 by our DFT code, on a shifted 2×2×2 mesh, with the ions' part from the harmonic modes at Γ. One soft mode can dominate that part in a cell.", "known_error": "These weren't themselves checked against measurements. In 356 oxide cells both constants were a median 2% above those of a method in VASP, whose static constant erred by about 25% against measured oxides. That one was 1.6 to 1.8 times too high for five of nine films with much La or Zr, and only 0.4 to 0.6 of the four highest measured constants, those of Nb₂O₅, SrTa₂O₆, LaLuO₃ and a bismuth borate.", "electronic_dielectric_constant": 5.44, "static_dielectric_constant": 27.1, "mean_born_charges_e": {"Hf": 4.58, "La": 4.28, "N": -3.21, "O": -2.72, "Y": 3.95}}, "notes_on_the_results": {"remarks": ["3 of the 6 melts showed Bragg peaks at first, and ended amorphous only when cooled again, faster."]}, "run_times": ["r²SCAN+rVV10 relaxation, perturbation theory with a field and Allen–Feldman sums in our DFT code (101 atoms): 1,104 s on 16 vCPUs (AMD EPYC)."]}